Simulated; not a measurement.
{"formula": "RbRhVCl6", "space_group": "P312", "property": "magnetic ground state among collinear orders", "method": {"name": "r²SCAN+U+rVV10 (U = 1 eV on V)", "program": "dft", "known_error": "On oxides and halides with a U in our tests, it told rightly whether a magnet has a net moment or is an antiferromagnet in 158 of 184, missed measured ordered moments by 0.3 μB on average, and gave an order to 10 of 11 that really have none. Its competing phases and elements may have used any of our builds. Put on one zero, their energies agreed within 0.13 meV per atom in nine of ten, but about one magnetic run in fifty ended in another state."}, "notes": ["The moments are spins alone, and a site's is that within a sphere whose radius is about 0.4 of its atom's shortest bond.", "In our tests on five chlorides and bromides, the gap in r²SCAN with a U was up to 1.5 eV too narrow."], "caution": "Some of these results are doubtful; see the notes after them.", "structure": {"cell": {"a": 6.218, "c": 7.369}, "sites": [["Rb", "1a", 0, 0, 0], ["Rh", "1d", "1/3", "2/3", 0.5], ["V", "1f", "2/3", "1/3", 0.5], ["Cl", "6l", 0.0147, 0.366, 0.3162]], "relaxed_in": "r²SCAN+U+rVV10 (U = 1 eV on V)", "starting_structure": "a calculated one from the Alexandria database"}, "values": {"magnetic_order": "ferromagnetic", "kind_of_order_is_decided_in_this_method": false, "net_moment_μB_per_formula_unit": 3.0, "magnetisation_T": 0.14, "site_moments_μB": {"Rh": 0.08, "V": 2.43}, "list_of_orders": [{"order": "parallel spins", "energy_meV_per_magnetic_atom": 0}, {"order": "spins opposed in none of the V–V pairs at 6.22 Å and all at 7.37 Å", "energy_meV_per_magnetic_atom": 0.0}, {"order": "spins opposed in 2/3 of the V–V pairs at 6.22 Å and none at 7.37 Å", "energy_meV_per_magnetic_atom": 1.8}, {"order": "spins opposed in 2/3 of the V–V pairs at 6.22 Å and all at 7.37 Å", "energy_meV_per_magnetic_atom": 1.8}]}, "ground_state": {"method": "r²SCAN+U+rVV10", "program": "dft", "energy_above_hull_meV_per_atom": 44}, "notes_on_the_results": {"notes": ["By their coarse meshes of k-points, the list's energies can be several meV off.", "The magnetic order is undecided, since the lowest states are too close to rank with confidence. One of them has opposed spins and no net moment, and the values are for another.", "This is the lowest state found from six collinear starts. The list's distances and energies, per V, are from rougher runs with fewer k-points, on the structure relaxed from parallel spins. With the full k-points, and relaxed only where that promised a gain, the best other state lies within 0.1 meV per V of it. The list leaves out further states, from +1.9 up."]}}